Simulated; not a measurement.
{"formula": "ZnSn2F6", "space_group": "C2/m", "property": "refractive index and optical absorption", "method": {"name": "r²SCAN+rVV10 by independent particles, moved to HSE06's gap, without excitons, local fields, phonons or spin–orbit coupling", "program": "dft", "known_error": "In our tests on 54 crystals with direct gaps over 1.2 eV, it missed the refractive index measured below the gap by 3% on average, while Abbe numbers were about a quarter too high, and absorption near the edge was often only half the measured."}, "notes": ["Local fields would lower the index and the absorption most for light polarised perpendicular to its layers. In our tests on four layered semiconductors, that index less the one within the layers was 0.2 to 0.6 too high, so a large birefringence may be half the real one, and a small one many times too small or of the wrong sign.", "The onsets rest on HSE06's gap, which is too narrow in such halides, and leave out excitons, which lower a real edge and so take back part of that error. In our tests on five, that gap lay from 1.5 eV under the measured edge of absorption to 0.3 above it.", "Coordinates of k are in the reciprocal axes of the conventional cell.", "The remaining notes are on the crystal's structure and ground state.", "The gap of a halide in r²SCAN+rVV10 is typically 25 to 35% too narrow, by our tests."], "structure": {"cell": {"a": 9.542, "b": 3.394, "c": 8.16, "beta": 102.99}, "sites": [["Zn", "2a", 0, 0, 0], ["Sn", "4i", 0.2133, 0, 0.6952], ["F", "4i", 0.1254, 0, 0.2323], ["F", "4i", 0.3522, 0, 0.5163], ["F", "4i", 0.3814, 0, 0.0386]], "relaxed_in": "r²SCAN+rVV10", "starting_structure": "a calculated one from the Alexandria database"}, "values": {"refractive_index_at_long_wavelengths": 1.82, "electronic_permittivity": 3.31, "refractive_index_at_589_nm": 1.86, "refractive_index_at_589_nm_by_polarisation": {"at 5° from a": 1.8, "nearly perpendicular to the ab plane": 1.85, "along b": 1.94}, "birefringence_at_long_wavelengths": 0.122, "birefringence_at_589_nm": 0.139, "abbe_number": 26, "onset_of_direct_absorption_at_1_per_μm_eV": 4.95, "onset_above_band_gap_eV": 0.37, "onset_of_direct_absorption_at_10_per_μm_eV": 5.28, "direct_absorption_at_589_nm_per_μm": 0, "efficiency_of_an_ideal_solar_cell_0.5_μm_thick_by_direct_absorption_percent": 0.0}, "ground_state": {"method": "r²SCAN+rVV10", "program": "dft", "energy_above_hull_meV_per_atom": 104, "magnetic_order": "none"}, "notes_on_the_results": {"notes": ["Every transition is moved up by 0.86 eV, which makes the least direct gap 4.68 eV, as in HSE06. The band gap in HSE06 is 4.58 eV, and without phonons nothing is absorbed between the two.", "The transition across r²SCAN+rVV10's least direct gap, at the zone-boundary point k = (1, 0, 0), is forbidden or nearly so: its Kane energy 2|p|²/m is under 0.01 eV. The first transition at that point whose mean Kane energy is 1 eV or more lies 1.02 eV higher.", "Some polarisation reaches 1 per μm at 4.78 eV, and at 5.31 eV all of them do, a spread of 0.52 eV. The first polarisation lies at 28° from c and the last at 41° from c, 69° apart.", "Up to 12 eV, the mean ε₂, smoothed by 0.1 eV, has peaks of 5.3 at 5.7 eV, 3.5 at 7.2 eV and 4.3 at 8.2 eV.", "The remaining notes are on the crystal's structure and ground state.", "Another structure of this formula, one from Alexandria in space group P2_1/c, lies 67 meV per atom below the crystal."]}, "run_times": {"this_property": ["HSE06 single point with band energies (9 atoms, 48 k-points, bands at 2 k-points): 11 s on 16 vCPUs (AMD EPYC).", "r²SCAN+rVV10 single point with independent-particle optics (9 atoms, 128 k-points, 64-point k-mesh for the optics, 69 bands, k·p interpolation between the k-points): 25 s on 4 vCPUs (AMD EPYC).", "r²SCAN+rVV10 single point with independent-particle optics (9 atoms, 128 k-points, 1 k-point for the optics, 17 empty bands): 25 s on 4 vCPUs (AMD EPYC).", "Together these used 6.3 vCPU-minutes."]}}